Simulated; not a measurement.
{"fragment": "CH3CCH", "formula": "C3H4", "face": "Mo₅Si₃(110)", "about": "Part of a network of reactions for the thermal atomic layer deposition of Mo5Si3 on itself. The slab was cut from the crystal at rev-vdW-DF2's lattice (a = 9.661, c = 4.905 Å), and is 6.8 Å thick, with its lowest 39% of atoms held and Si outermost. In rev-vdW-DF2 it had the lowest surface energy of 18 endings of 3 low-index faces that aren't polar, each in its smallest cell, at chemical potentials midway between those of the film's equilibria with its two neighbouring solids. In rev-vdW-DF2's tests of this slab with Cl, CO and an adatom, a finer k-mesh than the energies' moved an energy of adsorption by up to 0.01 eV (0.7%), a wider cell (where the site was the same) by 0.010 eV (0.5%), and more held layers by 0.11 eV (5.8%), where the percentages are of those energies' mean size.", "method": "Plane-wave PAW DFT. rev-vdW-DF2 made the structures and vibrations, from starts that learned potentials proposed, and r²SCAN+rVV10, optB88-vdW and RPBE are single points on those structures. optB88-vdW is close kin to rev-vdW-DF2, so their agreement shows little, and RPBE has no dispersion, so it binds large fragments too weakly. A star marks what is adsorbed. Each fragment is alone in its cell on a clean face, where a film that grows is crowded and rough. Energies are electronic, with no zero-point energy unless they say so. The slab is Mo30Si24, with its lowest 21 atoms held, in a cell of 1.01 nm² by 22.5 Å, with a dipole correction. Its k-mesh is 2×2 shifted for structures and 3×3 for energies, which are extrapolated from a Gaussian smearing of 0.2 eV. Each energy had a search for lower electronic states. rev-vdW-DF2's also tested for a magnet, and the other methods have spin only where it found one. Free molecules and solids were relaxed in rev-vdW-DF2 too, in cells and meshes of their own, and each method has one cutoff for them and the slab. Atoms count as bonded within 1.22 times the sum of their covalent radii plus 0.1 Å, and hollows of different stacking aren't told apart. Wavenumbers are with the slab held still, so by the reduced mass the stretch of a bond to one of its atoms is too low, by up to about half where that atom is much the lighter.", "search": "The learned potential PET-MAD relaxed 112 starts, which were made by docking it at random sites. It then tried 64 changes to the lowest. Another learned potential relaxed 144 more starts. DFT relaxed 5 of the proposed structures.", "known_errors": ["Against 9 binding energies of H, O and small molecules on Ru, Rh and Ir, derived from measurements, the mean absolute error was 0.33 eV (29% of the mean size) in rev-vdW-DF2, 0.49 (43%) in r²SCAN+rVV10, 0.33 (29%) in optB88-vdW and 0.29 (25%) in RPBE. In rev-vdW-DF2, all of them were too strong. RPBE's error is mostly that of NH₃ and two alkanes, which it binds too weakly or not at all. In rev-vdW-DF2, 7 differences between them of over 0.2 eV (0.61 on average) were 25% off, and 100% had the right sign. So rev-vdW-DF2 missed our pass mark (0.2 eV and 25%, with differences under 50% off and 85% right in sign). Trends between faces are barely tested. No measured case had a halogen, a precursor or a large ligand, or was on Mo or a compound.", "A random 75 early fragments were searched again, about three times as hard and from another seed. In rev-vdW-DF2 that found a state over 0.1 eV lower (3% of a mean formation energy) in 6 of them, by at most 0.8 eV. The larger ones among them had had about 50 to 65 starts on PET-MAD, where later ones have 112."], "adsorption_energy_eV": {"reaction": "CH3CCH(g) → CH3CCH*", "rev-vdW-DF2": -2.66, "r²SCAN+rVV10": -2.87, "optB88-vdW": -2.61, "RPBE": -1.8, "range": "1.07 eV, 43% of their mean size (0.26 eV without RPBE)", "signs": "agree"}, "formation_energy_eV": {"reaction": "3 CH4(g) → CH3CCH* + 4 H2(g)", "rev-vdW-DF2": 2.18, "r²SCAN+rVV10": 2.44, "optB88-vdW": 2.16, "RPBE": 3.17, "range": "1.01 eV, 41% of their mean size (0.28 eV without RPBE)", "signs": "agree"}, "desorption": {"about": "Whole, by detailed balance with an ideal gas, assuming that every collision sticks with no barrier, on 15 sites a nm². It may react sooner. The adsorbate's atoms vibrate harmonically on a rigid slab, with imaginary modes and those under 50 cm⁻¹ raised to that, which understates the entropy of what is loosely bound.", "°C": [200, 300, 400], "rev-vdW-DF2_zero_point_change_on_adsorbing_eV": 0.09, "free_energy_of_adsorption_at_10_Pa_eV": {"rev-vdW-DF2": [-1.28, -1.01, -0.73], "r²SCAN+rVV10": [-1.49, -1.21, -0.94], "optB88-vdW": [-1.23, -0.95, -0.68], "RPBE": [-0.43, -0.15, 0.12]}, "log10_rate_constant_per_s": {"rev-vdW-DF2": [-9.5, -4.8, -1.4], "r²SCAN+rVV10": [-11.8, -6.6, -3.0], "optB88-vdW": [-9.0, -4.3, -1.1], "RPBE": [-0.4, 2.7, 5.0], "range": [11.4, 9.3, 8.0], "range_without_RPBE": [2.8, 2.3, 1.9]}}, "in_rev-vdW-DF2": {"bonded": "C to 1 Mo and 1 Si (×2)", "bonds_to_the_slab_Å": {"C1–Si(s)": [1.85], "C1–Mo(s)": [2.44], "C3–Si(s)": [1.87], "C3–Mo(s)": [2.5]}, "own_bonds_Å": {"C1–H2": 1.1, "C1–C3": 1.4, "C3–C4": 1.5, "C4–H5": 1.1, "C4–H6": 1.1, "C4–H7": 1.1}, "bader_charge_e": -1.49, "bader_charges_e": {"C1": -0.85, "H2": 0.05, "C3": -0.78, "C4": 0.03, "H5": 0.01, "H6": 0.01, "H7": 0.02}, "work_function_eV": {"clean": 4.92, "with_it": 4.42}, "d_band_centre_of_the_bonded_atoms_when_clean_eV": -0.32, "largest_move_of_a_slab_atom_Å": 0.15, "wavenumbers_cm-1": "118 185 205 255 325 402 467 671 787 942 988 1039 1168 1348 1364 1416 1428 2918 2976 2999 3019", "poses_and_their_eV_above_it_on_the_structures_mesh": [["C to 1 Mo and 1 Si (×2)", 0.0], ["C to 1 Mo and 1 Si; C to 2 Mo", 0.09], ["C to 2 Mo; C to 1 Mo and 1 Si", 0.2]], "structure_Å": "C1 0.00 0.00 1.20; H2 0.01 -0.88 1.85; C3 -1.02 0.96 1.26; C4 -2.14 0.93 2.25; H5 -3.04 1.43 1.88; H6 -2.40 -0.11 2.52; H7 -1.83 1.45 3.17; Mo(s) -1.15 -0.23 -0.94; Si(s) 1.33 0.44 -0.01; Si(s) -0.67 2.30 0.00"}, "run_times": ["a search for a fragment's poses with the learned potential PET-MAD (61 atoms): 309 s on 16 vCPUs (Intel Xeon).", "relaxations with a learned potential, and not DFT (61 atoms): 19 s on one shared H100.", "rev-vdW-DF2 relaxation of a slab, 6 runs (54 to 61 atoms): 20 to 116 s each on 16 vCPUs (AMD EPYC, Intel Xeon).", "rev-vdW-DF2 single point on a slab, with a search for lower electronic states, 4 runs (54 to 61 atoms): 14 to 187 s each on 16 vCPUs (AMD EPYC, Intel Xeon).", "r²SCAN+rVV10 single point on a slab, with a search for lower electronic states, 2 runs (54 to 61 atoms): 105 to 298 s each on 16 vCPUs (Intel Xeon).", "optB88-vdW single point on a slab, with a search for lower electronic states, 2 runs (54 to 61 atoms): 19 to 27 s each on 16 vCPUs (AMD EPYC).", "RPBE single point on a slab, with a search for lower electronic states, 2 runs (54 to 61 atoms): 16 to 54 s each on 16 vCPUs (AMD EPYC, Intel Xeon).", "rev-vdW-DF2 force constants of an adsorbate by finite differences in the DFT code, 2 runs (61 atoms): 141 to 292 s each on 16 vCPUs (AMD EPYC)."]}